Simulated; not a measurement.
{"material": "amorphous Ge₆Se₉₄", "family": "selector and phase-change alloys", "design": {"base": "Se", "second": "Ge", "second_percent": 6, "third": null, "third_percent": 0, "fourth": null, "fourth_percent": 0}, "nominal_atomic_percent": {"Ge": 6.0, "Se": 94.0}, "method": "One cell of this glass, which learned potentials quenched from the melt and DFT then relaxed. One cell's values scatter about the glass's. The melts were cooled under a load, which was chosen to bring six trial glasses near their measured densities. So fast a quench leaves more disorder than a real glass has, and the composition may really crystallise or unmix. VASP then calculated the cells in r²SCAN+rVV10 at one k-point, without spin. A cell counts as relaxed if no force is over 0.15 eV/Å. A learned potential proposes how the ions follow a strain or a field, and directions in which it slides are pinned. That can leave one cell's modulus a fifth too high. The moduli are Voigt's averages, an upper bound. Neighbours are counted within 0.4 Å of the sum of their covalent radii but not across four-membered rings, and their means are over the atoms. The mean bond length averages each kind of bond's median. The formation energy is from the elements' crystals and molecules, whose runs had their own cutoff and k-meshes, with no correction. The electrons' responses are plain r²SCAN's. The spectrum is of independent electrons on a finer mesh, with the empty bands raised by HSE06's shift. Tauc's line is fitted where α is 100,000 to 400,000 per cm. The index is at 1550 nm, from that spectrum alone. The index leaves out the defects' absorption, below the Tauc gap or under 0.25 eV in r²SCAN. A nearly gapless cell's index can be a fifth from the others'.", "check_against_measurements": {"summary": "Against measurements on chalcogenide films and glasses, this method's mean error, and its root-mean-square error in a change, were: density 3% low and 4% (32 cases, and 1 with no value); Young's modulus 14% low and 20% (32 cases); index 7% high and 11% (18 cases); dielectric constant κ 4% high and 24% (8 cases, and 2 with no value); Tauc gap 22% low and 29% (27 cases). Over amorphous materials of all sorts, they were 1% high and 2% for 50 bond lengths, and 1% high and 13% for 53 coordination numbers. Between like materials the Tauc gap did no better than predicting no change. There were too few cases to judge dielectric constant κ. No formation energy or thermal conductivity was compared.", "properties": {"density": {"bar": "met", "least_change_taken_as_resolved": "10%"}, "Young's modulus": {"bar": "missed, with an error in a change of 20%, against a bar of 13% and 44% for predicting no change", "least_change_taken_as_resolved": "22%"}, "refractive index": {"bar": "missed, with an error in a change of 11%, against a bar of 3.5% and 22% for predicting no change", "least_change_taken_as_resolved": "13%"}, "mean bond length": {"bar": "missed, with an error in a change of 2.7% among films, against a bar of 2% and 22% for predicting no change", "least_change_taken_as_resolved": "4%"}, "mean coordination number": {"bar": "missed, with an error in a change of 13% (15% among films), against a bar of 10% and 69% for predicting no change", "least_change_taken_as_resolved": "17%"}}, "failed": {"Tauc gap, between like materials": "an error in a change of 29%, against a bar of 9% and 24% for predicting no change"}}, "atoms_in_the_cell": {"Ge": 6, "Se": 94}, "density_g_per_cm3": 4.161, "youngs_modulus_gpa": 10.237, "mean_coordination": 2.12, "mean_bond_length_angstrom": 2.364, "formation_energy_ev_per_atom": 0.044, "static_dielectric_constant": 7.944, "refractive_index": 2.602, "tauc_gap_ev": 1.429, "bulk_modulus_gpa": 9.853, "shear_modulus_gpa": 3.858, "electronic_dielectric_constant": 6.688, "hse06_gap_between_levels_at_gamma_ev": 1.958, "failures": [], "structure_from_the_learned_potential": {"cubic_cell_side_angstrom": 14.657, "positions_angstrom": {"Ge": [[12.125, 2.312, 1.201], [12.056, 7.188, 12.024], [4.172, 0.063, 7.772], [9.732, 14.504, 7.377], [6.361, 1.27, 10.442], [9.556, 11.401, 5.95]], "Se": [[11.547, 6.194, 4.477], [11.949, 8.686, 10.141], [4.702, 8.912, 6.752], [13.582, 5.348, 12.007], [9.439, 4.424, 8.913], [2.162, 3.675, 12.691], [12.503, 1.268, 13.717], [8.847, 10.765, 10.306], [9.224, 11.648, 0.234], [9.755, 4.286, 12.37], [2.158, 10.703, 8.126], [8.568, 3.028, 7.247], [6.085, 3.238, 13.508], [11.088, 4.43, 1.081], [1.838, 3.09, 4.737], [11.358, 12.493, 14.232], [0.01, 10.332, 8.753], [12.052, 2.463, 9.816], [9.134, 9.394, 14.327], [1.772, 11.565, 2.712], [8.737, 1.479, 10.714], [12.964, 8.324, 13.937], [14.089, 10.065, 12.834], [9.542, 14.178, 9.753], [11.013, 0.595, 2.511], [6.988, 11.439, 3.362], [4.82, 8.505, 9.063], [5.233, 4.716, 11.762], [1.343, 0.172, 2.207], [6.642, 7.749, 6.112], [6.528, 6.552, 12.383], [7.581, 4.708, 4.429], [13.007, 2.751, 4.477], [4.269, 7.151, 2.777], [10.086, 9.148, 6.49], [8.468, 2.731, 3.482], [1.947, 0.784, 4.441], [9.124, 3.888, 14.578], [2.047, 12.228, 6.225], [2.864, 12.19, 13.831], [6.497, 12.15, 12.827], [5.396, 1.179, 12.655], [1.079, 8.823, 11.636], [10.342, 6.255, 7.797], [5.706, 13.899, 9.435], [2.184, 5.882, 9.573], [12.666, 0.462, 4.188], [9.74, 6.605, 12.159], [0.557, 12.815, 11.347], [13.257, 0.561, 9.148], [4.27, 12.89, 6.217], [7.298, 6.202, 2.606], [6.153, 13.048, 1.939], [13.815, 8.34, 7.481], [1.052, 7.515, 6.456], [12.263, 5.478, 6.641], [1.743, 2.505, 8.909], [1.457, 13.939, 13.322], [14.504, 11.017, 1.552], [11.269, 12.755, 6.886], [6.849, 1.95, 1.99], [10.461, 1.888, 6.427], [4.478, 6.193, 9.15], [8.116, 8.749, 7.707], [8.6, 8.106, 3.08], [12.54, 11.391, 2.861], [10.993, 10.522, 11.261], [7.146, 10.103, 11.788], [10.549, 0.003, 13.605], [14.023, 3.194, 2.382], [5.187, 2.044, 6.966], [2.7, 2.087, 11.093], [0.824, 2.732, 14.378], [13.094, 13.58, 10.868], [5.415, 0.392, 3.014], [2.063, 9.626, 4.099], [2.109, 7.608, 13.291], [1.968, 7.842, 2.631], [1.39, 5.415, 7.423], [4.031, 4.875, 2.306], [13.094, 7.724, 3.711], [9.347, 11.741, 3.593], [7.538, 11.852, 7.08], [10.241, 8.261, 1.421], [4.024, 8.957, 13.828], [7.704, 14.051, 6.209], [13.403, 4.401, 9.872], [4.068, 3.809, 4.402], [12.85, 9.928, 4.669], [4.38, 12.621, 11.974], [5.476, 7.25, 14.405], [2.624, 1.489, 0.816], [5.564, 3.099, 9.071], [1.833, 0.285, 8.251]]}}, "structure_relaxed_by_dft": {"cubic_cell_side_angstrom": 14.638, "positions_angstrom": {"Ge": [[12.15, 2.285, 1.299], [12.033, 7.242, 11.726], [4.116, 0.053, 7.815], [9.654, 14.369, 7.412], [6.336, 1.149, 10.489], [9.472, 11.316, 5.837]], "Se": [[11.349, 6.012, 4.413], [11.723, 8.879, 9.961], [4.563, 8.971, 6.608], [13.696, 5.541, 11.518], [9.27, 4.398, 8.865], [2.1, 3.887, 12.805], [12.642, 1.228, 13.819], [8.449, 10.56, 10.163], [9.335, 11.578, 0.154], [9.928, 4.199, 12.304], [2.024, 10.714, 8.236], [8.556, 3.028, 7.119], [6.147, 3.174, 13.494], [11.187, 4.44, 1.078], [1.907, 3.134, 4.824], [11.496, 12.477, 14.282], [14.51, 10.275, 8.838], [11.943, 2.372, 9.91], [9.265, 9.34, 14.158], [1.734, 11.568, 2.776], [8.718, 1.387, 10.697], [12.973, 8.211, 13.715], [14.07, 10.053, 12.728], [9.483, 14.016, 9.783], [10.962, 0.622, 2.587], [7.019, 11.454, 3.169], [4.93, 8.653, 8.91], [5.267, 4.712, 11.863], [1.601, 0.245, 2.207], [6.459, 7.856, 5.728], [6.663, 6.463, 12.551], [7.614, 4.815, 4.408], [13.081, 2.545, 4.648], [4.276, 7.216, 2.858], [9.961, 9.024, 6.258], [8.608, 2.854, 3.491], [2.14, 0.861, 4.494], [9.216, 4.019, 14.513], [1.834, 12.283, 6.381], [2.858, 12.278, 14.05], [6.481, 11.981, 12.878], [5.373, 1.092, 12.722], [1.215, 8.909, 11.604], [10.258, 6.237, 7.791], [5.654, 13.786, 9.439], [2.365, 6.075, 9.704], [12.703, 0.307, 4.148], [9.776, 6.472, 11.746], [0.601, 12.804, 11.389], [13.195, 0.508, 9.231], [4.083, 12.863, 6.225], [7.27, 6.208, 2.53], [6.246, 13.17, 1.827], [13.731, 8.311, 7.503], [1.002, 7.498, 6.517], [12.107, 5.399, 6.581], [1.714, 2.521, 9.104], [1.486, 13.979, 13.339], [14.614, 10.85, 1.455], [11.167, 12.591, 6.92], [6.982, 2.067, 2.015], [10.459, 1.773, 6.521], [4.651, 6.353, 9.236], [7.951, 8.66, 7.426], [8.606, 8.114, 2.915], [12.518, 11.115, 2.558], [10.639, 10.649, 11.045], [6.91, 9.882, 11.802], [10.674, 14.629, 13.555], [14.024, 3.159, 2.55], [5.163, 2.029, 7.035], [2.769, 2.282, 11.265], [0.775, 2.969, 14.505], [13.089, 13.531, 10.978], [5.552, 0.481, 3.004], [2.028, 9.702, 4.297], [2.256, 7.739, 13.293], [1.937, 7.817, 2.967], [1.457, 5.483, 7.636], [4.01, 4.956, 2.354], [13.0, 7.466, 3.674], [9.364, 11.744, 3.48], [7.414, 11.763, 6.906], [10.294, 8.167, 1.291], [4.182, 9.051, 13.891], [7.654, 14.014, 6.177], [13.201, 4.326, 9.563], [4.121, 3.906, 4.465], [12.75, 9.721, 4.461], [4.382, 12.655, 12.158], [5.535, 7.262, 14.489], [2.666, 1.745, 0.846], [5.464, 3.005, 9.19], [1.818, 0.295, 8.473]]}}, "run_times": ["melt and quench on a learned NEP in LAMMPS, and an anneal on PET-MAD-S 1.6, 6 runs (100 atoms): 904 to 954 s each on 4 vCPUs (AMD EPYC).", "r²SCAN+rVV10 relaxation in VASP, 6 runs (100 atoms): 637 to 1,082 s each on 16 vCPUs (AMD EPYC, Intel Xeon).", "r²SCAN response to a field in VASP, 2 runs (100 atoms): 2,117 to 2,390 s each on 16 vCPUs (AMD EPYC).", "r²SCAN+rVV10 force constants in VASP, 2 runs (100 atoms): 416 to 442 s each on 16 vCPUs (Intel Xeon).", "r²SCAN+rVV10 elastic constants in VASP, 6 runs (100 atoms): 895 to 1,852 s each on 16 vCPUs (AMD EPYC, Intel Xeon).", "HSE06 levels in VASP, 4 runs (100 atoms): 162 to 1,899 s each on 16 vCPUs (AMD EPYC, Intel Xeon).", "r²SCAN optical spectrum in VASP, 4 runs (100 atoms): 315 to 759 s each on 16 vCPUs (AMD EPYC, Intel Xeon).", "r²SCAN response to a field in VASP, with no result, 2 runs: 88 to 89 s each on 16 vCPUs (Intel Xeon)."]}